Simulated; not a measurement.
{"formula": "Ti5Ga3O", "space_group": "P6_3/mcm", "property": "a calculation that gave no result", "of": {"calculation": "a calculation of field gradients", "settings": {"element": "Ga", "spin_orbit": false}}, "method": {"name": "a calculation of field gradients, for the crystal as relaxed in r²SCAN", "program": "dft"}, "caution": "The crystal's structure or ground state is in some doubt; see the notes after the results.", "structure": {"cell": {"a": 7.536, "c": 5.278}, "sites": [["Ti", "4d", "1/3", "2/3", 0], ["Ti", "6g", 0.2307, 0, 0.25], ["Ga", "6g", 0.5961, 0, 0.25], ["O", "2b", 0, 0, 0]], "relaxed_in": "r²SCAN", "starting_structure": "a calculated one from the Open Quantum Materials Database"}, "ground_state": {"method": "r²SCAN", "program": "dft", "energy_above_hull_meV_per_atom": 0, "magnetic_order": "antiferromagnetic", "kind_of_order_is_decided_in_this_method": false}, "notes_on_the_results": {"notes": ["The electrons settled in another state when they were calculated again.", "The remaining notes are on the crystal's structure and ground state.", "The magnetic order is undecided, since the lowest states are too close to rank with confidence. DFT often gives a metal weak moments that the real one lacks, so this one's may not be real."]}, "run_times": {"this_calculation": ["r²SCAN single point with electric field gradients, 2 runs (36 atoms, 210 k-points, spin-polarised): 3.8 to 5.2 min each on 16 vCPUs (AMD EPYC)."]}}